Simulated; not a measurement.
{"formula": "GaPaBr6", "space_group": "C2/m", "property": "relaxed structure and formation energy", "method": {"name": "r²SCAN+rVV10", "program": "dft", "known_error": "On compounds of Pa to Cm in our tests, with or without rVV10, it missed over 50 measured formation enthalpies by 0.07 to 0.08 eV per atom and 147 volumes by 2.2% on average. Its competing phases and elements may have used any of our builds. Put on one zero, their energies agreed within 0.13 meV per atom in nine of ten, but about one magnetic run in fifty ended in another state."}, "notes": ["The values with spin–orbit coupling rest on a further run, with no atom moved. All the others leave it out. With Pa to Cm we haven't tested the coupling's effect on the formation energy against measurement, and it can differ much between functionals and between programs.", "The hull is built from a list of measured and predicted phases of these elements, in the same method. Most of those were relaxed by a learned potential and then loosely by DFT, which in a few left the potential's cell as it was.", "In our tests the cohesive energies of Th to Cm missed by up to 1 eV per atom.", "A label such as Br1 counts that element's sites, in the structure's order.", "Our list of phases has no other structure of this formula, so none was compared.", "Few compounds of Pa have been made, so a missing competing phase is likelier than usual.", "Protactinium has no stable isotope, so this crystal is radioactive.", "Where empty 5f levels set the gap, that in r²SCAN+rVV10 can be far narrower than a hybrid functional's, and we haven't tested it against measurement.", "With spin–orbit coupling a gap in r²SCAN+rVV10 is usually too narrow, so it needn't be nearer the real one than the gap without."], "values": {"formation_energy_eV_per_atom": -1.316, "energy_above_hull_meV_per_atom": 53, "cohesive_energy_eV_per_atom": 3.66, "band_gap_eV": 1.41, "gap_is_direct": false, "least_direct_gap_eV": 1.42, "density_g_per_cm3": 4.63, "volume_Å3_per_atom": 34.99, "magnetic_order": "none", "formation_energy_with_spin_orbit_eV_per_atom": -1.326, "band_gap_with_spin_orbit_eV": 1.25, "least_direct_gap_with_spin_orbit_eV": 1.28, "dimensions_of_bonding": 2, "is_polar": false, "nearest_neighbours_Å": {"Pa–Br": 2.7, "Ga–Br": 3.02}, "neighbours": {"Ga": "6 Br at 3.02 Å [GaBr₆ octahedron, angles 77 to 103°]", "Pa": "6 Br (2 at 2.70 and 4 at 2.72 Å) [PaBr₆ octahedron]", "Br1": "1 Pa at 2.70 Å and 1 Ga at 3.02 Å", "Br2": "1 Pa at 2.72 Å and 1 Ga at 3.02 Å"}, "lowest_mixture_of_other_formulas": [{"formula": "PaBr4", "space_group": "I4_1/a", "share_of_atoms": 0.625, "formation_energy_eV_per_atom": -1.688, "structure_is_by_analogy": true}, {"formula": "GaBr2", "space_group": "C2/m", "share_of_atoms": 0.375, "formation_energy_eV_per_atom": -0.838, "structure_is_from": "Alexandria"}], "energy_above_that_mixture_meV_per_atom": 53}, "structure": {"cell": {"a": 7.246, "b": 11.393, "c": 7.058, "beta": 106.07}, "sites": [["Ga", "2a", 0, 0, 0], ["Pa", "2d", 0, 0.5, 0.5], ["Br", "4i", 0.2445, 0, 0.7153], ["Br", "8j", 0.2124, 0.3348, 0.7423]], "relaxed_in": "r²SCAN+rVV10", "before_relaxation": {"source": "a calculated one from the Alexandria database", "space_group": "C2/m", "cell": {"a": 7.397, "b": 12.948, "c": 7.315, "beta": 106.47}, "sites": [["Ga", "2a", 0, 0, 0], ["Pa", "2d", 0, 0.5, 0.5], ["Br", "4i", 0.2624, 0, 0.7225], ["Br", "8j", 0.2178, 0.3539, 0.7296]]}}, "notes_on_the_results": {"notes": ["DFT reaches this structure both by itself and after a learned potential has taken the relaxation's first steps. No distortion of lower symmetry was looked for, except any that an order of spins or orbitals brings, so the crystal may be unstable against one.", "Through its 6 Br, Ga shares edges with 2 Pa, and corners with 2 Pa. Through its 6 Br, Pa shares edges with 2 Ga, and corners with 2 Ga.", "The strongest bonds, judged by their lengths, form layers, and the shortest contact between those is Br–Br at 3.83 Å.", "The formation energy is relative to α-Ga, tetragonal Pa and solid Br₂.", "The PaBr₄ in the mixture lies 4 meV per atom below a measured form, which is in space group I4_1/amd (COD 1527192).", "No moments survive from a start with parallel spins.", "The band gap is indirect, from a point near k = (0, 0.26, 0.5) to the zone-boundary point k = (0.5, 0.5, −0.5). The least direct gap lies at a point near k = (0, 0.33, 0.5). Here k is in the reciprocal axes of the conventional cell."]}, "run_times": {"relaxation_and_ground_state": ["The learned potential PET-MAD, first guess at the structure, which DFT may not use (8 atoms): 12 s on 4 vCPUs (Intel Xeon).", "r²SCAN+rVV10 single point, 3 runs (8 atoms): from 15 s (3×3×3 k-mesh) to 27 s (30 k-points, spin-polarised) on 4 vCPUs (Intel Xeon), summing to 68 s.", "r²SCAN+rVV10 relaxation, 3 runs (8 atoms): from 12 s (3×3×3 k-mesh, 4 steps) to 24 s (3×3×3 k-mesh, 6 steps) on 4 vCPUs (Intel Xeon), summing to 59 s.", "r²SCAN+rVV10 relaxation (8 atoms, 150 k-points, 2 steps): 11 s on 16 vCPUs (Intel Xeon).", "r²SCAN+rVV10 single point with band energies (8 atoms, 32 k-points, bands at 80 k-points): 10 s on 16 vCPUs (Intel Xeon).", "r²SCAN+rVV10 single point with band energies (8 atoms, 32 k-points, bands at 42 k-points): 19 s on 4 vCPUs (Intel Xeon).", "r²SCAN+rVV10+SOC single point with band energies, 2 runs (8 atoms, 3×3×3 k-mesh): 7 s (bands at 12 k-points) and 8 s (with a search for the band edges over many further k-points) on 16 vCPUs.", "Together these used 20 vCPU-minutes."]}}